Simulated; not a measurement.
{"series": "Films of V3B4 (space group Immm) with diffuse faces", "what_changes": "the face and the current's direction", "about": "These values are gathered from the members' own records, and the series may have further members that aren't given here. A pair of members is compared in the methods that have both. The methods disagree on it if two put it in opposite orders, each by more than any stated margin, and it's otherwise too close to tell if one is within that margin. Signs are counted likewise. A percentage is null where the mean size is within the margin. Agreement between methods doesn't show that they're right.", "quantities": [{"quantity": "the resistivity at 10 nm and 295 K, in µΩ cm", "methods_and_checks": ["Plane-wave PAW DFT, on perfect crystals, each at its functional's own 0 K lattice. Each film or square line is a flawless single crystal at 295 K, with the bulk's bands, and with walls that are assumed to scatter every electron diffusely. Grain boundaries, liners, surface states and confinement are left out, so the narrowest widths only show that model's limit. It's solved in the relaxation-time approximation, in which each state takes the transport time of the nearest patch of the Fermi surface in the bulk's full Boltzmann solution for scattering by phonons. A mean is over 192 evenly spread orientations, as for long grains in series. This model passed its lab check on elemental metals' films. With diffuse faces the main method differed from 16 measured rises in resistivity of thin single-crystal films, of 6 elemental metals and nearly all from one laboratory, by 39% on average (12 too low), where our limit for passing is 50%, and gave about half of the one magnet's. It differed from 12 less certain values by a factor of 1.5 on average. An earlier study of this model missed a stricter limit on more films. Lines are unchecked. No compound has a firm check. The indices count a conventional cell whose a, b and c are 2.97, 3.03 and 13.15 Å."], "members": [{"member": "(001), with the current along [100]", "r²SCAN": 11.6, "PBEsol": 10.7, "RPBE": 12.0}, {"member": "(001), with the current at right angles to [100]", "r²SCAN": 15.2, "PBEsol": 13.8, "RPBE": 15.9}, {"member": "(100), with the current along [010]", "r²SCAN": 17.6, "PBEsol": 16.2, "RPBE": 18.4}, {"member": "(100), with the current at right angles to [010]", "r²SCAN": 15.6, "PBEsol": 14.4, "RPBE": 16.4}, {"member": "(010), with the current along [100]", "r²SCAN": 13.0, "PBEsol": 12.1, "RPBE": 13.4}, {"member": "(010), with the current at right angles to [100]", "r²SCAN": 15.3, "PBEsol": 14.0, "RPBE": 16.0}, {"member": "(110), with the current along [1-10]", "r²SCAN": 13.4, "PBEsol": 12.2, "RPBE": 13.9}, {"member": "(110), with the current at right angles to [1-10]", "r²SCAN": 14.8, "PBEsol": 13.6, "RPBE": 15.6}, {"member": "(101), with the current along [010]", "r²SCAN": 17.5, "PBEsol": 16.1, "RPBE": 18.2}, {"member": "(101), with the current at right angles to [010]", "r²SCAN": 15.5, "PBEsol": 14.3, "RPBE": 16.3}, {"member": "(011), with the current along [100]", "r²SCAN": 12.9, "PBEsol": 12.0, "RPBE": 13.3}, {"member": "(011), with the current at right angles to [100]", "r²SCAN": 15.3, "PBEsol": 14.0, "RPBE": 16.0}, {"member": "(111), with the current along [1-10]", "r²SCAN": 13.5, "PBEsol": 12.2, "RPBE": 14.0}, {"member": "(111), with the current at right angles to [1-10]", "r²SCAN": 15.1, "PBEsol": 13.9, "RPBE": 15.8}], "agreement": {"margin": 0.1, "all methods": {"on_each_member's_sign": {"agree": 14, "disagree": 0}, "on_each_pair's_order": {"agree": 79, "disagree": 0, "too_close_to_tell": 12}}, "PBEsol against r²SCAN": {"on_each_member's_sign": {"agree": 14, "disagree": 0}, "on_each_pair's_order": {"agree": 79, "disagree": 0, "too_close_to_tell": 12}, "mean_difference": -1.2, "mean_absolute_difference_as_percent_of_the_mean_size": 8.1, "mean_absolute_difference_in_changes_between_members_as_percent_of_their_mean_size": 10.2}, "RPBE against r²SCAN": {"on_each_member's_sign": {"agree": 14, "disagree": 0}, "on_each_pair's_order": {"agree": 83, "disagree": 0, "too_close_to_tell": 8}, "mean_difference": 0.636, "mean_absolute_difference_as_percent_of_the_mean_size": 4.3, "mean_absolute_difference_in_changes_between_members_as_percent_of_their_mean_size": 9.2}}}]}